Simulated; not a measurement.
{"material": "Pb(001) on Li-ended LiAlO₂(101) (γ-LiAlO₂ structure)", "family": "metal films on oxides and halides", "design": {"metal": "Pb(001)", "substrate": "LiAlO2(101):Li"}, "interface": "Pb(001) on Li-ended LiAlO₂(101) (γ-LiAlO₂ structure)", "metal_structure": "fcc", "model": "A clean film on a clean face, at 0 K. It is strained to a common cell with at least six of its atoms to a layer, and never to a smaller one or a multiple of that, even where the two lattices match, so it usually meets the face at many different sites. The work of adhesion is the work to part them, or twice the metal's surface energy if that is less. The contact angle follows from it by the Young–Dupré equation.", "method": "r²SCAN+rVV10 with PAW at 450 eV, in the DFT code. The learned potential PET-MAD searched for the face's reconstruction and the film's placing, and DFT relaxed the lowest that it found, with the ceramic's lower half held and the film's outer layers rigid. There is no dipole correction. Each material's crystal and surface energy, and an insulator's band edges, were calculated once beforehand, and aren't among this design's timed runs.", "check_against_measurements": {"summary": "The work of adhesion was compared with published wetting, mostly read at second hand (Harding 1970, Ogino 1973, Li 1992, Gladkikh 2015, and others). Nearly all is of liquid drops, whose works were divided by 0.78, the median ratio of the liquids' measured tensions to the calculated surface energies. On 46 pairs, changes were 0.73 J/m² off, against 0.84 for predicting none, but changes of substrate alone were no better than predicting none, and Fe, Co and Ni on silica came out about 1 J/m² too low. So the least change is supported only for a change of metal. A single contact angle, fitted to all pairs, does better, at 0.60. Pairs that reacted in the laboratory were left out, though some are allowed here, such as Ti on MgO. The angle was not scored, and the height and the barrier are unchecked. Three pairs that were found later, on Y₂O₃ and BaTiO₃, were missed by 0.4 to 0.6 J/m², and leave those figures nearly as they are. Only 16 of the listed crystals were compared, so the rest are unchecked, as are films of Sb, Bi and compounds.", "properties": {"work of adhesion": {"bar": "missed, with an error in a change of 0.73 J/m² where at most 0.45 was allowed, and 73% of signs right where 80% were needed", "least_change_taken_as_resolved": "0.8 J/m²"}}, "failed": {"a work of adhesion's change between two substrates": "an error in a change of 0.68 J/m², against a bar of 0.45 and 0.60 for predicting no change"}}, "warnings": ["This face's ending names its highest atoms, or an ionic crystal's highest cation, which needn't make up its whole outer plane."], "work_of_adhesion_J_per_m2": 0.32, "work_to_part_J_per_m2": 0.32, "work_to_part_before_sides_relax_J_per_m2": 0.41, "work_to_part_by_PET_MAD_J_per_m2": 0.17, "given_back_as_sides_relax_J_per_m2": {"film": 0.05, "ceramic": 0.04}, "contact_angle_degrees": 108, "metal_surface_energy_J_per_m2": 0.47, "ceramic_surface_energy_mean_of_both_faces_J_per_m2": 1.73, "first_layer_above_highest_ceramic_atom_angstrom": 2.13, "first_layer_to_nearest_ceramic_atom": {"Pb–O": {"least_angstrom": 2.57, "mean_angstrom": 3.65, "film_atoms": 10, "film_atoms_near_the_least": 2, "near_means_within_angstrom": 0.35}, "Pb–Al": {"least_angstrom": 3.75, "mean_angstrom": 4.72, "film_atoms": 10, "film_atoms_near_the_least": 2, "near_means_within_angstrom": 0.35}, "Pb–Li": {"least_angstrom": 2.83, "mean_angstrom": 3.4, "film_atoms": 10, "film_atoms_near_the_least": 3, "near_means_within_angstrom": 0.35}}, "in_the_top_angstrom_of_a_cell_of_the_bare_face": "2 Li and 2 O", "area_angstrom2": 124.7, "film_principal_strains": [0.0316, -0.0152], "angle_as_laid_between_film_shortest_in_plane_bond_and_face_shortest_repeat_degrees": 27.6, "k_mesh": [3, 2, 1], "electron_barrier_with_HSE06_edges_eV": 2.94, "ceramic_HSE06_gap_on_its_mesh_eV": 6.59, "barrier_range_over_the_middle_atoms_eV": 0.7, "barrier_definition": "The bulk's HSE06 conduction edge, lined up on the electrostatic potential at the slab's middle atoms, less the slab's r²SCAN+rVV10 Fermi level. The range is the span of those atoms' line-ups. That span is between single sites of a thin, relaxed slab, and isn't the mean's error. In 173 test designs the innermost atoms alone moved the mean by at most about 0.25 eV.", "bulk_HSE06_and_r2SCAN_edges_seconds_on_16_CPUs": 29, "crystals": ["LiAlO₂ is indexed in P41212, with a = 5.143 Å, c = 6.233 Å, as DFT relaxed it. It started from the Crystallography Open Database's entry 4002659, which PET-MAD relaxed first."], "structure_relaxed_by_PET_MAD": {"cell_angstrom": [[-8.081, 0.0, 0.0], [0.0, -15.428, 0.0], [0.0, 0.0, 32.6]], "elements": ["O", "O", "O", "Al", "Al", "Al", "O", "O", "O", "O", "O", "O", "Al", "Al", "Al", "Al", "Al", "Al", "O", "O", "O", "O", "O", "O", "Al", "Al", "Al", "O", "O", "O", "Li", "Li", "Li", "O", "O", "O", "Li", "Li", "Li", "Li", "Li", "Li", "O", "O", "O", "Li", "Li", "Li", "O", "O", "O", "Al", "Al", "Al", "O", "O", "O", "O", "O", "O", "Al", "Al", "Al", "Al", "Al", "Al", "O", "O", "O", "O", "O", "O", "Al", "Al", "Al", "O", "O", "O", "Li", "Li", "Li", "O", "O", "O", "Li", "Li", "Li", "Li", "Li", "Li", "O", "O", "O", "Li", "Li", "Li", "O", "O", "O", "Al", "Al", "Al", "O", "O", "O", "O", "O", "O", "Al", "Al", "Al", "Al", "Al", "Al", "O", "O", "O", "O", "O", "O", "Al", "Al", "Al", "O", "O", "O", "Li", "Li", "Li", "O", "O", "O", "Li", "Li", "Li", "Li", "Li", "Li", "O", "O", "O", "Li", "Li", "Li", "Pb", "Pb", "Pb", "Pb", "Pb", "Pb", "Pb", "Pb", "Pb", "Pb", "Pb", "Pb", "Pb", "Pb", "Pb", "Pb", "Pb", "Pb", "Pb", "Pb", "Pb", "Pb", "Pb", "Pb", "Pb", "Pb", "Pb", "Pb", "Pb", "Pb", "Pb", "Pb", "Pb", "Pb", "Pb", "Pb", "Pb", "Pb", "Pb", "Pb"], "positions_angstrom": [[-4.962, -8.987, 5.5], [-4.962, -3.844, 5.5], [-4.962, -14.129, 5.5], [-6.441, -9.545, 6.029], [-6.441, -4.403, 6.029], [-6.441, -14.688, 6.029], [-7.016, -5.974, 5.919], [-7.016, -0.831, 5.919], [-7.016, -11.116, 5.919], [-2.26, -9.389, 6.5], [-2.26, -4.246, 6.5], [-2.26, -14.532, 6.5], [-2.227, -5.906, 6.811], [-2.227, -0.763, 6.811], [-2.227, -11.049, 6.811], [-3.824, -8.58, 6.714], [-3.824, -3.437, 6.714], [-3.824, -13.723, 6.714], [-3.62, -6.849, 6.876], [-3.62, -1.706, 6.876], [-3.62, -11.992, 6.876], [-7.287, -8.594, 7.191], [-7.287, -3.451, 7.191], [-7.287, -13.737, 7.191], [-7.358, -6.844, 7.348], [-7.358, -1.701, 7.348], [-7.358, -11.986, 7.348], [-0.974, -6.59, 7.739], [-0.974, -1.447, 7.739], [-0.974, -11.732, 7.739], [-1.046, -8.687, 7.747], [-1.046, -3.544, 7.747], [-1.046, -13.83, 7.747], [-4.386, -9.198, 8.312], [-4.386, -4.056, 8.312], [-4.386, -14.341, 8.312], [-4.598, -6.108, 8.351], [-4.598, -0.965, 8.351], [-4.598, -11.25, 8.351], [-6.155, -8.644, 8.861], [-6.155, -3.502, 8.861], [-6.155, -13.787, 8.861], [-6.369, -6.605, 8.8], [-6.369, -1.463, 8.8], [-6.369, -11.748, 8.8], [-1.721, -6.755, 9.482], [-1.721, -1.612, 9.482], [-1.721, -11.898, 9.482], [-1.756, -8.794, 9.534], [-1.756, -3.651, 9.534], [-1.756, -13.937, 9.534], [-3.392, -9.374, 9.764], [-3.392, -4.231, 9.764], [-3.392, -14.517, 9.764], [-3.394, -5.992, 9.971], [-3.394, -0.849, 9.971], [-3.394, -11.135, 9.971], [-7.113, -9.42, 10.343], [-7.113, -4.277, 10.343], [-7.113, -14.562, 10.343], [-6.919, -6.032, 10.374], [-6.919, -0.89, 10.374], [-6.919, -11.175, 10.374], [-0.527, -8.615, 10.778], [-0.527, -3.472, 10.778], [-0.527, -13.757, 10.778], [-0.321, -6.861, 10.824], [-0.321, -1.718, 10.824], [-0.321, -12.004, 10.824], [-4.084, -8.567, 11.161], [-4.084, -3.424, 11.161], [-4.084, -13.71, 11.161], [-4.077, -6.813, 11.372], [-4.077, -1.671, 11.372], [-4.077, -11.956, 11.372], [-5.703, -6.219, 11.638], [-5.7, -1.07, 11.638], [-5.7, -11.354, 11.636], [-5.726, -9.341, 11.788], [-5.738, -4.158, 11.816], [-5.73, -14.473, 11.818], [-1.078, -9.205, 12.348], [-1.082, -4.084, 12.349], [-1.094, -14.324, 12.347], [-1.259, -6.092, 12.355], [-1.251, -0.963, 12.358], [-1.235, -11.282, 12.364], [-2.882, -8.688, 12.786], [-2.906, -3.539, 12.82], [-2.903, -13.829, 12.799], [-3.074, -6.624, 12.815], [-3.065, -1.487, 12.804], [-3.042, -11.782, 12.786], [-6.524, -6.832, 13.217], [-6.493, -1.579, 13.314], [-6.489, -11.932, 13.278], [-6.515, -8.773, 13.434], [-6.522, -3.576, 13.461], [-6.522, -13.915, 13.475], [-0.044, -9.403, 13.762], [-0.049, -4.202, 13.777], [-0.06, -14.529, 13.763], [0.066, -5.966, 14.07], [-0.066, -0.86, 13.942], [-0.006, -11.152, 14.004], [-3.8, -9.437, 14.314], [-3.874, -4.286, 14.381], [-3.84, -14.551, 14.366], [-3.605, -6.048, 14.396], [-3.575, -0.889, 14.381], [-3.572, -11.207, 14.356], [-5.31, -8.64, 14.727], [-5.36, -3.409, 14.806], [-5.346, -13.722, 14.801], [-5.093, -6.881, 14.852], [-5.078, -1.669, 14.839], [-5.093, -11.968, 14.763], [-0.755, -8.609, 15.186], [-0.794, -3.444, 15.198], [-0.748, -13.736, 15.206], [-0.717, -6.849, 15.437], [-0.694, -1.659, 15.418], [-0.702, -11.966, 15.437], [-2.318, -6.173, 15.576], [-2.321, -1.013, 15.591], [-2.331, -11.338, 15.581], [-2.406, -9.4, 15.666], [-2.439, -4.202, 15.674], [-2.412, -14.496, 15.675], [-5.976, -9.173, 16.233], [-6.134, -4.031, 16.224], [-6.021, -14.218, 16.313], [-6.381, -5.729, 15.524], [-5.959, -0.624, 16.143], [-6.105, -10.969, 15.95], [-6.029, -7.509, 16.961], [-6.65, -2.623, 17.26], [-6.518, -12.854, 17.414], [-7.672, -6.475, 16.74], [-7.663, -1.233, 16.685], [-7.743, -11.503, 16.792], [-7.891, -4.515, 16.633], [-7.8, -14.791, 16.57], [-7.757, -9.492, 16.638], [-4.258, -5.158, 19.518], [-1.058, -3.652, 19.634], [-5.69, -2.037, 19.88], [-2.598, -8.276, 19.483], [-7.689, -6.63, 19.248], [-4.072, -12.79, 19.565], [-0.819, -11.4, 19.136], [-5.785, -9.746, 19.469], [-2.596, -15.923, 19.55], [-7.528, -14.491, 19.731], [-6.688, -4.458, 21.86], [-3.371, -2.886, 21.956], [-0.216, -1.35, 21.934], [-5.079, -7.481, 21.808], [-1.899, -6.019, 21.847], [-6.628, -12.05, 21.781], [-3.354, -10.508, 21.831], [-0.21, -9.062, 21.76], [-4.942, -15.061, 21.922], [-1.787, -13.588, 21.907], [-4.222, -5.145, 24.624], [-0.99, -3.602, 24.624], [-5.838, -2.059, 24.624], [-2.606, -8.231, 24.624], [-7.454, -6.688, 24.624], [-4.222, -12.859, 24.624], [-0.99, -11.316, 24.624], [-5.838, -9.773, 24.624], [-2.606, -15.945, 24.624], [-7.454, -14.402, 24.624], [-6.646, -4.374, 27.1], [-3.414, -2.831, 27.1], [-0.182, -1.288, 27.1], [-5.03, -7.459, 27.1], [-1.798, -5.916, 27.1], [-6.646, -12.088, 27.1], [-3.414, -10.545, 27.1], [-0.182, -9.002, 27.1], [-5.03, -15.173, 27.1], [-1.798, -13.63, 27.1]]}, "structure_relaxed_by_DFT": {"cell_angstrom": [[-8.081, 0.0, 0.0], [0.0, -15.428, 0.0], [0.0, 0.0, 32.6]], "elements": ["O", "O", "O", "Al", "Al", "Al", "O", "O", "O", "O", "O", "O", "Al", "Al", "Al", "Al", "Al", "Al", "O", "O", "O", "O", "O", "O", "Al", "Al", "Al", "O", "O", "O", "Li", "Li", "Li", "O", "O", "O", "Li", "Li", "Li", "Li", "Li", "Li", "O", "O", "O", "Li", "Li", "Li", "O", "O", "O", "Al", "Al", "Al", "O", "O", "O", "O", "O", "O", "Al", "Al", "Al", "Al", "Al", "Al", "O", "O", "O", "O", "O", "O", "Al", "Al", "Al", "O", "O", "O", "Li", "Li", "Li", "O", "O", "O", "Li", "Li", "Li", "Li", "Li", "Li", "O", "O", "O", "Li", "Li", "Li", "O", "O", "O", "Al", "Al", "Al", "O", "O", "O", "O", "O", "O", "Al", "Al", "Al", "Al", "Al", "Al", "O", "O", "O", "O", "O", "O", "Al", "Al", "Al", "O", "O", "O", "Li", "Li", "Li", "O", "O", "O", "Li", "Li", "Li", "Li", "Li", "Li", "O", "O", "O", "Li", "Li", "Li", "Pb", "Pb", "Pb", "Pb", "Pb", "Pb", "Pb", "Pb", "Pb", "Pb", "Pb", "Pb", "Pb", "Pb", "Pb", "Pb", "Pb", "Pb", "Pb", "Pb", "Pb", "Pb", "Pb", "Pb", "Pb", "Pb", "Pb", "Pb", "Pb", "Pb", "Pb", "Pb", "Pb", "Pb", "Pb", "Pb", "Pb", "Pb", "Pb", "Pb"], "positions_angstrom": [[-4.962, -8.987, 5.5], [-4.962, -3.844, 5.5], [-4.962, -14.129, 5.5], [-6.441, -9.545, 6.029], [-6.441, -4.403, 6.029], [-6.441, -14.688, 6.029], [-7.016, -5.974, 5.919], [-7.016, -0.831, 5.919], [-7.016, -11.116, 5.919], [-2.26, -9.389, 6.5], [-2.26, -4.246, 6.5], [-2.26, -14.532, 6.5], [-2.227, -5.906, 6.811], [-2.227, -0.763, 6.811], [-2.227, -11.049, 6.811], [-3.824, -8.58, 6.714], [-3.824, -3.437, 6.714], [-3.824, -13.723, 6.714], [-3.62, -6.849, 6.876], [-3.62, -1.706, 6.876], [-3.62, -11.992, 6.876], [-7.287, -8.594, 7.191], [-7.287, -3.451, 7.191], [-7.287, -13.737, 7.191], [-7.358, -6.844, 7.348], [-7.358, -1.701, 7.348], [-7.358, -11.986, 7.348], [-0.974, -6.59, 7.739], [-0.974, -1.447, 7.739], [-0.974, -11.732, 7.739], [-1.046, -8.687, 7.747], [-1.046, -3.544, 7.747], [-1.046, -13.83, 7.747], [-4.386, -9.198, 8.312], [-4.386, -4.056, 8.312], [-4.386, -14.341, 8.312], [-4.598, -6.108, 8.351], [-4.598, -0.965, 8.351], [-4.598, -11.25, 8.351], [-6.155, -8.644, 8.861], [-6.155, -3.502, 8.861], [-6.155, -13.787, 8.861], [-6.369, -6.605, 8.8], [-6.369, -1.463, 8.8], [-6.369, -11.748, 8.8], [-1.721, -6.755, 9.482], [-1.721, -1.612, 9.482], [-1.721, -11.898, 9.482], [-1.756, -8.794, 9.534], [-1.756, -3.651, 9.534], [-1.756, -13.937, 9.534], [-3.392, -9.374, 9.764], [-3.392, -4.231, 9.764], [-3.392, -14.517, 9.764], [-3.394, -5.992, 9.971], [-3.394, -0.849, 9.971], [-3.394, -11.135, 9.971], [-7.113, -9.42, 10.343], [-7.113, -4.277, 10.343], [-7.113, -14.562, 10.343], [-6.919, -6.032, 10.374], [-6.919, -0.89, 10.374], [-6.919, -11.175, 10.374], [-0.527, -8.615, 10.778], [-0.527, -3.472, 10.778], [-0.527, -13.757, 10.778], [-0.321, -6.861, 10.824], [-0.321, -1.718, 10.824], [-0.321, -12.004, 10.824], [-4.084, -8.567, 11.161], [-4.084, -3.424, 11.161], [-4.084, -13.71, 11.161], [-4.077, -6.813, 11.372], [-4.077, -1.671, 11.372], [-4.077, -11.956, 11.372], [-5.702, -6.215, 11.631], [-5.699, -1.067, 11.631], [-5.699, -11.353, 11.63], [-5.725, -9.339, 11.792], [-5.734, -4.165, 11.82], [-5.728, -14.47, 11.824], [-1.084, -9.213, 12.339], [-1.084, -4.088, 12.343], [-1.097, -14.328, 12.342], [-1.249, -6.101, 12.375], [-1.251, -0.966, 12.37], [-1.235, -11.286, 12.376], [-2.881, -8.684, 12.796], [-2.903, -3.537, 12.826], [-2.903, -13.824, 12.808], [-3.066, -6.628, 12.808], [-3.064, -1.489, 12.802], [-3.044, -11.786, 12.787], [-6.51, -6.824, 13.23], [-6.492, -1.582, 13.312], [-6.486, -11.918, 13.29], [-6.523, -8.773, 13.42], [-6.528, -3.575, 13.446], [-6.526, -13.904, 13.463], [-0.05, -9.402, 13.758], [-0.051, -4.206, 13.776], [-0.061, -14.524, 13.762], [0.059, -5.97, 14.066], [-0.065, -0.858, 13.939], [-0.015, -11.153, 14.0], [-3.806, -9.438, 14.31], [-3.874, -4.288, 14.367], [-3.844, -14.554, 14.357], [-3.604, -6.051, 14.39], [-3.58, -0.893, 14.381], [-3.572, -11.206, 14.361], [-5.318, -8.642, 14.719], [-5.363, -3.42, 14.795], [-5.348, -13.723, 14.792], [-5.096, -6.883, 14.815], [-5.081, -1.679, 14.83], [-5.093, -11.968, 14.768], [-0.766, -8.614, 15.179], [-0.801, -3.447, 15.191], [-0.752, -13.736, 15.204], [-0.722, -6.855, 15.438], [-0.701, -1.664, 15.415], [-0.703, -11.965, 15.439], [-2.32, -6.173, 15.574], [-2.323, -1.013, 15.586], [-2.329, -11.333, 15.585], [-2.422, -9.392, 15.682], [-2.45, -4.205, 15.683], [-2.419, -14.5, 15.681], [-5.995, -9.174, 16.213], [-6.142, -4.047, 16.206], [-6.034, -14.23, 16.291], [-6.366, -5.754, 15.555], [-5.963, -0.631, 16.137], [-6.054, -10.974, 16.019], [-6.084, -7.548, 17.001], [-6.661, -2.634, 17.218], [-6.537, -12.878, 17.382], [-7.681, -6.488, 16.747], [-7.67, -1.24, 16.679], [-7.745, -11.512, 16.802], [-7.902, -4.544, 16.631], [-7.811, -14.804, 16.562], [-7.771, -9.512, 16.608], [-4.251, -5.164, 19.498], [-1.023, -3.604, 19.557], [-5.68, -2.037, 19.8], [-2.535, -8.311, 19.496], [-7.687, -6.63, 19.313], [-4.082, -12.76, 19.532], [-0.808, -11.372, 19.136], [-5.804, -9.733, 19.597], [-2.63, -15.904, 19.516], [-7.622, -14.474, 19.692], [-6.652, -4.43, 21.863], [-3.348, -2.865, 21.894], [-0.204, -1.337, 21.89], [-5.031, -7.452, 21.86], [-1.864, -5.955, 21.83], [-6.683, -12.064, 21.816], [-3.356, -10.52, 21.846], [-0.203, -9.027, 21.853], [-5.006, -15.064, 21.868], [-1.849, -13.59, 21.887], [-4.22, -5.153, 24.504], [-0.987, -3.61, 24.504], [-5.836, -2.068, 24.504], [-2.604, -8.239, 24.504], [-7.452, -6.696, 24.504], [-4.22, -12.867, 24.504], [-0.987, -11.324, 24.504], [-5.836, -9.782, 24.504], [-2.604, -15.953, 24.504], [-7.452, -14.41, 24.504], [-6.644, -4.382, 26.98], [-3.412, -2.839, 26.98], [-0.179, -1.296, 26.98], [-5.028, -7.467, 26.98], [-1.796, -5.925, 26.98], [-6.644, -12.096, 26.98], [-3.412, -10.553, 26.98], [-0.179, -9.01, 26.98], [-5.028, -15.182, 26.98], [-1.796, -13.639, 26.98]]}, "run_times": ["search of a film's placings with PET-MAD (184 atoms): 87 s on 16 vCPUs (Intel Xeon).", "r²SCAN+rVV10 relaxation of a slab, 5 runs (40 to 184 atoms): 40 to 226 s each on 16 vCPUs (AMD EPYC).", "r²SCAN+rVV10 levels of a slab (184 atoms): 94 s on 16 vCPUs (AMD EPYC)."]}